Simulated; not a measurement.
{"formula": "Cu5V2O10", "space_group": "P2_1/c", "property": "relaxed structure and formation energy", "method": {"name": "r²SCAN", "program": "dft", "known_error": "On oxides and halides in our tests, it missed measured formation enthalpies by 0.07 eV per atom and volumes by 1% on average. Its competing phases and elements may have used any of our builds. Put on one zero, their energies agreed within 0.13 meV per atom in nine of ten, but about one magnetic run in fifty ended in another state."}, "notes": ["The hull is built from a list of measured and predicted phases of these elements, in the same method. Most of those were relaxed by a learned potential and then loosely by DFT, which in a few left the potential's cell as it was.", "In our tests the cohesive energies of 22 transition metals missed by 0.4 eV per atom on average, and a compound carries its elements' errors in proportion.", "A label such as Cu1 counts that element's sites, in the structure's order.", "The formation energy is relative to fcc Cu, bcc V and O₂ molecules.", "Our list of phases has no other structure of this formula, so none was compared.", "r²SCAN can choose the wrong magnetic order, or give one to a crystal that really has none."], "caution": "Some of these results are doubtful; see the notes after them.", "structure": {"cell": {"a": 8.376, "b": 6.183, "c": 16.195, "beta": 108.29}, "sites": [["Cu", "4e", 0.0245, 0.0704, 0.0875], ["Cu", "4e", 0.0609, 0.576, 0.1033], ["Cu", "4e", 0.159, 0.1333, 0.7812], ["Cu", "4e", 0.2696, 0.2339, 0.9806], ["Cu", "4e", 0.3688, 0.1991, 0.6727], ["V", "4e", 0.2164, 0.669, 0.8309], ["V", "4e", 0.4358, 0.6865, 0.6066], ["O", "4e", 0.0382, 0.1926, 0.9743], ["O", "4e", 0.0737, 0.6544, 0.7277], ["O", "4e", 0.1317, 0.1991, 0.6604], ["O", "4e", 0.1716, 0.0465, 0.3919], ["O", "4e", 0.1878, 0.5797, 0.3744], ["O", "4e", 0.2928, 0.6198, 0.1133], ["O", "4e", 0.3328, 0.0649, 0.0855], ["O", "4e", 0.3962, 0.1594, 0.7978], ["O", "4e", 0.4055, 0.6502, 0.8199], ["O", "4e", 0.4901, 0.2473, 0.4739]], "relaxed_in": "r²SCAN", "before_relaxation": {"source": "a measured one from the Crystallography Open Database", "space_group": "P2_1/c", "cell": {"a": 8.393, "b": 6.065, "c": 16.156, "beta": 108.09}, "sites": [["Cu", "4e", 0.0407, 0.0465, 0.0919], ["Cu", "4e", 0.0605, 0.553, 0.1017], ["Cu", "4e", 0.1605, 0.1832, 0.7889], ["Cu", "4e", 0.2639, 0.2438, 0.9845], ["Cu", "4e", 0.3708, 0.2238, 0.6795], ["V", "4e", 0.2158, 0.6931, 0.8289], ["V", "4e", 0.4304, 0.7105, 0.5989], ["O", "4e", 0.0315, 0.2116, 0.9764], ["O", "4e", 0.076, 0.6854, 0.7236], ["O", "4e", 0.1345, 0.2131, 0.6668], ["O", "4e", 0.1752, 0.039, 0.3867], ["O", "4e", 0.1878, 0.5629, 0.3778], ["O", "4e", 0.293, 0.5787, 0.0983], ["O", "4e", 0.3208, 0.0418, 0.0849], ["O", "4e", 0.4026, 0.1961, 0.8048], ["O", "4e", 0.4033, 0.6853, 0.8161], ["O", "4e", 0.491, 0.2454, 0.482]]}}, "values": {"formation_energy_eV_per_atom": -1.48, "energy_above_hull_meV_per_atom": 14, "cohesive_energy_eV_per_atom": 4.85, "band_gap_eV": 0.76, "gap_is_direct": false, "least_direct_gap_eV": 1.03, "density_g_per_cm3": 4.83, "volume_Å3_per_atom": 11.71, "magnetic_order": "ferrimagnetic", "kind_of_order_is_decided_in_this_method": true, "net_moment_μB_per_formula_unit": 1.0, "dimensions_of_bonding": 3, "is_polar": false, "nearest_neighbours_Å": {"V–O": 1.65, "Cu–O": 1.88}, "neighbours": {"Cu1": "6 O (4 at 1.89 to 2.06 and 2 at 2.58 to 2.59 Å)", "Cu2 and Cu3": "5 O (4 at 1.91 to 1.98 and 1 at 2.59 to 2.65 Å) [more O from 3.10 Å]", "Cu4": "5 O (4 at 1.89 to 1.96 and 1 at 2.54 Å)", "Cu5": "5 O at 1.88 to 2.20 Å [CuO₅ trigonal bipyramid]", "V1 and V2": "4 O at 1.65 to 1.77 Å [VO₄ tetrahedron, angles 107 to 113°]", "O1 and O3": "4 Cu at 1.89 to 2.02 Å", "O2": "1 V at 1.73 Å and 3 Cu (1 at 1.91, 1 at 2.58 and 1 at 2.59 Å)", "O4, O5 and O7": "1 V at 1.75 to 1.77 Å and 3 Cu (2 at 1.92 to 2.06 and 1 at 2.54 to 2.65 Å)", "O6": "1 V at 1.72 Å and 2 Cu at 1.92 and 2.20 Å", "O8": "1 V at 1.74 Å and 2 Cu at 1.93 and 1.98 Å", "O9 and O10": "1 V at 1.65 to 1.66 Å and 1 Cu at 1.88 to 1.89 Å (V–O–Cu 130 to 164°)"}, "shortest_distances_of_other_pairs_Å": {"Cu–Cu": 2.87, "Cu–V": 2.98}, "lowest_mixture_of_other_formulas": [{"formula": "Cu2V2O7", "space_group": "C2/c", "share_of_atoms": 0.647, "formation_energy_eV_per_atom": -1.888, "structure_is_from": "the Materials Project"}, {"formula": "CuO", "space_group": "C2/c", "share_of_atoms": 0.353, "formation_energy_eV_per_atom": -0.771, "structure_is_from": "the Materials Project"}], "energy_above_that_mixture_meV_per_atom": 14}, "measured": ["Measured at an unlisted temperature: a = 8.393 Å, b = 6.065 Å, c = 16.156 Å and β = 108.09° (Shannon and Calvo, Acta Crystallographica B, 1973; COD 9011142). The relaxed volume is 1.9% larger. In the measured cell, the relaxed fractional coordinates put the farthest atom 0.35 Å from its measured place.", "Measured on Cu5V2O10 (P21/c): band gap 2.03 eV (film, spectroscopic ellipsometry).", "Measured: density 5 g/cm³ (stoiberite, synthetic, specific gravity).", "Measured: density 5 g/cm³ (stoiberite).", "Measured: volume 11.50 Å³/atom (diffraction)."], "notes_on_the_results": {"notes": ["DFT reaches this structure both by itself and after a learned potential has taken the relaxation's first steps. No distortion of lower symmetry was looked for, except any that an order of spins or orbitals brings, so the crystal may be unstable against one.", "Through its 5 to 6 O, each Cu shares edges with 3 to 6 Cu, and corners with 1 to 3 Cu (Cu–O–Cu 100 to 138°) and 3 to 4 V. Through its 4 O, V1 shares corners with 10 Cu. Through its 4 O, V2 shares corners with 8 Cu.", "The relaxed crystal is itself among the listed phases, one from the Materials Project, and the Materials Project or the COD lists a sample in its space group.", "The band gap runs from the top of the valence bands at Γ in the majority spin to the bottom of the conduction bands at a point near k = (0, 0.38, 0) in the other. The least direct gap within one spin lies at the zone-boundary point k = (0.5, 0, 0). Here k is in the reciprocal axes of the conventional cell.", "Without a U, the gap in r²SCAN of a compound with moments on an open d shell can be several times too narrow."]}, "run_times": {"relaxation_and_ground_state": ["The learned potential PET-OMat, first guess at the structure, which DFT may not use (68 atoms): 19 s on 4 vCPUs (AMD EPYC).", "r²SCAN single point, 87 runs: from 22 s (68 atoms, 12 k-points, spin-polarised) to 4.6 min (68 atoms, 64 k-points, spin-polarised) on 16 vCPUs, summing to 2.1 h.", "r²SCAN relaxation, 6 runs (68 atoms, spin-polarised): from 47 s (12 k-points, 6 steps) to 2.7 min (32 k-points, 8 steps) on 16 vCPUs (AMD EPYC), summing to 12 min.", "r²SCAN single point with band energies, 3 runs (68 atoms, 48 k-points, spin-polarised): from 92 s (bands at 11 k-points) to 2.3 min (bands at 85 k-points) on 16 vCPUs (AMD EPYC), summing to 6.0 min.", "Together these used 38 vCPU-hours."]}}